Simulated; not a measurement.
{"formula": "BaMnSnS4", "space_group": "Fdd2", "property": "electric field gradients and quadrupole couplings", "method": {"name": "r²SCAN+rVV10", "program": "dft", "known_error": "In our tests on 74 crystals, none a known magnet or with a U, 83 quadrupole couplings lay typically 10% from the measured ones, but small ones can be far off, and in four salts with nearly degenerate d orbitals Fe's Mössbauer splittings were mostly 1.6 to 3 times too large."}, "notes": ["The gradients are for atoms at rest. Vzz is the tensor's principal value of largest size. A coupling is the size of eQVzz/h, for the isotope's tabulated quadrupole moment Q (Stone, IAEA, INDC(NDS)-0833, 2021). A site's number counts its element's sites in the structure's order.", "Spin–orbit coupling is left out, which can move the gradients at and beside Sn. In our tests it moved some heavy elements' by next to nothing, and Bi's in Bi₂Se₃ by over half.", "The gradients are those of the magnetic state, whose order, uneven filling of the orbitals or slight distortion can give a site a gradient or an asymmetry that the structure's symmetry forbids. Where it makes a site's atoms differ, the largest is given. An NQR line leaves out the hyperfine field of that order, which would split it.", "The remaining notes are on the crystal's structure and ground state.", "Without a U, the gap in r²SCAN+rVV10 of a compound with moments on an open d shell can be several times too narrow.", "r²SCAN+rVV10 can choose the wrong magnetic order, or give one to a crystal that really has none."], "structure": {"cell": {"a": 21.501, "b": 21.819, "c": 12.91}, "sites": [["Ba", "8a", 0, 0, 0], ["Ba", "8a", 0, 0, 0.4995], ["Ba", "16b", 0.0005, 0.2479, 0.9996], ["Mn", "16b", 0.0735, 0.3745, 0.2865], ["Mn", "16b", 0.1118, 0.376, 0.7525], ["Sn", "16b", 0.0696, 0.1251, 0.2103], ["Sn", "16b", 0.1132, 0.1245, 0.7498], ["S", "16b", 0.0286, 0.1238, 0.8687], ["S", "16b", 0.0312, 0.3757, 0.6272], ["S", "16b", 0.0452, 0.3743, 0.1086], ["S", "16b", 0.0466, 0.1262, 0.3905], ["S", "16b", 0.1237, 0.041, 0.1298], ["S", "16b", 0.1239, 0.042, 0.6268], ["S", "16b", 0.1229, 0.2086, 0.6296], ["S", "16b", 0.1241, 0.2085, 0.1277]], "relaxed_in": "r²SCAN+rVV10", "starting_structure": "a measured one from the Crystallography Open Database"}, "values": {"sites": {"Ba1": {"Vzz_1e21_V_per_m2": 6.2, "asymmetry": 0.16, "isotope": "137Ba", "quadrupole_coupling_size_MHz": 35.4, "highest_NQR_line_MHz": 17.8}, "Ba2": {"Vzz_1e21_V_per_m2": 6.88, "asymmetry": 0.2, "isotope": "137Ba", "quadrupole_coupling_size_MHz": 39.3, "highest_NQR_line_MHz": 19.8}, "Ba3": {"Vzz_1e21_V_per_m2": 6.56, "asymmetry": 0.15, "isotope": "137Ba", "quadrupole_coupling_size_MHz": 37.4, "highest_NQR_line_MHz": 18.8}, "Mn1": {"Vzz_1e21_V_per_m2": -3.48, "asymmetry": 0.15, "Vzz_axis": "at 14° to its shortest bond (to S)", "isotope": "55Mn", "quadrupole_coupling_size_MHz": 27.8, "highest_NQR_line_MHz": 8.3}, "Mn2": {"Vzz_1e21_V_per_m2": -3.3, "asymmetry": 0.12, "Vzz_axis": "at 20° to its shortest bond (to S)", "isotope": "55Mn", "quadrupole_coupling_size_MHz": 26.3, "highest_NQR_line_MHz": 7.87}, "Sn1": {"Vzz_1e21_V_per_m2": -5.72, "asymmetry": 0.25}, "Sn2": {"Vzz_1e21_V_per_m2": -4.97, "asymmetry": 0.22}, "S1": {"Vzz_1e21_V_per_m2": 13.5, "asymmetry": 0.19, "isotope": "33S", "quadrupole_coupling_size_MHz": 22.6, "highest_NQR_line_MHz": 11.4}, "S2": {"Vzz_1e21_V_per_m2": 11.6, "asymmetry": 0.25, "isotope": "33S", "quadrupole_coupling_size_MHz": 19.4, "highest_NQR_line_MHz": 9.82}, "S3": {"Vzz_1e21_V_per_m2": 12.3, "asymmetry": 0.27, "isotope": "33S", "quadrupole_coupling_size_MHz": 20.7, "highest_NQR_line_MHz": 10.5}, "S4": {"Vzz_1e21_V_per_m2": 14.5, "asymmetry": 0.16, "isotope": "33S", "quadrupole_coupling_size_MHz": 24.4, "highest_NQR_line_MHz": 12.2}, "S5": {"Vzz_1e21_V_per_m2": 12.4, "asymmetry": 0.32, "isotope": "33S", "quadrupole_coupling_size_MHz": 20.9, "highest_NQR_line_MHz": 10.6}, "S6": {"Vzz_1e21_V_per_m2": 12.6, "asymmetry": 0.24, "isotope": "33S", "quadrupole_coupling_size_MHz": 21.2, "highest_NQR_line_MHz": 10.7}, "S7": {"Vzz_1e21_V_per_m2": 12.5, "asymmetry": 0.26, "isotope": "33S", "quadrupole_coupling_size_MHz": 21.0, "highest_NQR_line_MHz": 10.6}, "S8": {"Vzz_1e21_V_per_m2": 12.5, "asymmetry": 0.3, "isotope": "33S", "quadrupole_coupling_size_MHz": 21.0, "highest_NQR_line_MHz": 10.7}}}, "ground_state": {"method": "r²SCAN+rVV10", "program": "dft", "energy_above_hull_meV_per_atom": 7, "magnetic_order": "antiferromagnetic"}, "notes_on_the_results": {"notes": ["By Löwdin's projections, Mn1's d orbitals hold 5.34 electrons, and dxy + dx²−y² − (dxz + dyz)/2 − dz² is −0.03, with z along the axis of Vzz; Mn2's d orbitals hold 5.34 electrons, and dxy + dx²−y² − (dxz + dyz)/2 − dz² is −0.03, with z along the axis of Vzz. These counts move charge from anions to cations, so they compare only between sites with like neighbours, and to about 0.03 electron. A positive imbalance makes Vzz more positive, but uneven p orbitals, which aren't counted, often outweigh it."]}, "run_times": {"this_property": ["r²SCAN+rVV10 single point with electric field gradients (56 atoms, 3×3×3 k-mesh, spin-polarised): 3.8 min on 16 vCPUs (AMD EPYC).", "r²SCAN+rVV10 single point (56 atoms, 3×3×3 k-mesh, spin-polarised): 5.9 min on 16 vCPUs (AMD EPYC).", "Together these used 2.6 vCPU-hours."]}}